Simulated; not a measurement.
{"formula": "UAm6O12", "space_group": "R-3", "property": "magnetic ground state among collinear orders", "method": {"name": "r²SCAN", "program": "dft", "known_error": "On compounds of Ce, Yb and the actinides in our tests, it told rightly whether a magnet has a net moment or is an antiferromagnet in 29 of 41, and gave moments to 30 of 43 that have no magnetic order."}, "notes": ["The moments are spins alone, and a site's is that within a sphere whose radius is about 0.4 of its atom's shortest bond.", "A label such as O1 counts that element's sites, in the structure's order.", "The values with spin–orbit coupling rest on a further run, with no atom moved and the spins started along c. All the others leave it out. A small change in an actinide's spin doesn't show that the coupling matters little.", "The polarisation is averaged over about 0.1 eV.", "Nearly all the compounds of Am from which the hull is built are copies of like elements' compounds, so a missing competing phase is likelier than usual.", "A partly filled 5f shell has several states in r²SCAN, and a calculation can end in one that is up to 0.1 eV per atom above the lowest, with another gap and another ranking of the magnetic orders. In our tests against measurement, r²SCAN bound trivalent americium too weakly, by about 0.8 eV for each Am atom, and tetravalent by 0.4. So it can make americium divalent where it really isn't.", "r²SCAN can give a metal moments that are too large, or that the real one lacks, and can choose the wrong order."], "caution": "Some of these results are doubtful; see the notes after them.", "structure": {"cell": {"a": 10.16, "c": 9.651}, "sites": [["U", "3a", 0, 0, 0], ["Am", "18f", 0.0455, 0.2548, 0.6513], ["O", "18f", 0.0324, 0.2238, 0.4], ["O", "18f", 0.0404, 0.2023, 0.8914]], "relaxed_in": "r²SCAN", "starting_structure": "a guess, made by putting other elements into another crystal's structure, with its cell estimated from like compounds, by learned potentials and a fit to DFT's volumes"}, "values": {"magnetic_order": "ferromagnetic", "kind_of_order_is_decided_in_this_method": true, "net_moment_μB_per_formula_unit": 36.0, "magnetisation_T": 1.46, "site_moments_μB": {"U": 0.94, "Am": 5.24, "O1": -0.11, "O2": -0.06}, "spin_polarisation_at_fermi_level_percent": 100, "whole_band_gap_of_the_insulating_spin_eV": 4.38, "with_spin_orbit": {"sizes_of_spin_moments_μB": {"U": 0.88, "Am": 5.05}, "net_spin_moment_μB_per_formula_unit": 34.94}, "without_it_on_the_same_k_points": {"sizes_of_spin_moments_μB": {"U": 0.94, "Am": 5.24}, "net_spin_moment_μB_per_formula_unit": 36.0}, "list_of_orders": [{"order": "parallel spins", "energy_meV_per_magnetic_atom": 0}, {"order": "Am opposed to U (spins opposed in all of the Am–U pairs at 3.72 Å, none of the Am–Am pairs at 3.74 Å and all of the Am–U pairs at 4.13 Å)", "energy_meV_per_magnetic_atom": 4.6}, {"order": "spins opposed in none of the Am–U pairs at 3.72 Å, 1/4 of the Am–Am pairs at 3.74 Å and half of the Am–U pairs at 4.13 Å", "energy_meV_per_magnetic_atom": 14.2}]}, "ground_state": {"method": "r²SCAN", "program": "dft", "energy_above_hull_meV_per_atom": 0}, "notes_on_the_results": {"notes": ["By their coarse meshes of k-points, the list's energies can be several meV off.", "The moments on uranium and americium are the spins alone, without the orbital moment, which opposes the spin and is usually as large or larger. The real moments on uranium and americium, and their order, may be quite different, or they may vanish.", "This is the lowest state found from 16 collinear starts. The list's distances and energies, per U or Am atom, are from rougher runs with fewer k-points, on the structure relaxed from parallel spins. The list leaves out further states, from +17.7 up.", "It is a half-metal, with its gap in the minority spin. r²SCAN puts the filled 5f levels of uranium and americium too high and the empty ones too low, which can close a gap, and then makes its magnetic order and spin polarisation unreliable. Such salts are usually insulators, so the real crystal may well have a gap."]}}